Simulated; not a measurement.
{"property": "migration barrier of a dopant or an impurity", "host": "Al2O3", "host_structure": "corundum", "guest": "Ru", "defect": "interstitial Ru", "charge": 1, "unpaired_electrons": 1, "choice_of_charge": "A rough first look in r²SCAN tried the charges +4, +3, +2 and +1. This one was taken as the lowest of those over part of the gap. It needn't be the stable one at a given Fermi level.", "definition": "The highest point of the lowest path that was found on which the guest can travel without end in at least one direction, counted from the defect's lowest form (a form is a relaxed local minimum), at a fixed charge and spin. As for diffusion in equilibrium, the path needn't pass through that form, though a guest that starts there has to get out of it first. The guest may take a host atom's site while that atom stays beside it (within 3.3 Å for the lowest form, unless the path has a lower one, and about 4.7 Å on the way, or 0.3 Å more in the larger cell). It leaves out the energy to form the defect, and any trapping at others.", "method": "Plane-wave PAW DFT in our DFT code, on the host's r²SCAN lattice, with the supercell fixed and all atoms free. Forms were relaxed from many starts and joined by climbing-image elastic bands, in r²SCAN at 420 eV, in 80 sites with one mean-value k-point. The search then went on from its low forms and hops in 270 sites with the Γ point. In all it took 92 relaxations and 56 bands in r²SCAN. r²SCAN's barrier is from single points on the deciding structures, at 520 eV with one mean-value k-point. HSE06's adds to each of those the change from r²SCAN to HSE06 in the 80-site cell, where both relaxed the forms and the bands. HSE06 had no search of its own. The number of unpaired electrons was held, and a path on which it changes could be lower. A charged cell has a uniform background, and no correction, which would nearly cancel in a barrier. There is no zero-point, thermal, spin–orbit or added dispersion term.", "known_errors": "Against measured barriers of interstitials, r²SCAN missed 13 in covalent semiconductors, mostly silicon, by 0.11 eV on average (at worst 0.75 too low); 5 of H, Li and He in TiO₂, SnO₂ and In₂O₃ by 0.42 eV on average (at worst 1.15 too low); and 10 loosely measured ones, most in nitrides, by 0.43 eV on average (at worst 1.15 too low). HSE06 did about as well. None was of a halogen or in HfO₂, ZrO₂ or Al₂O₃, and a measured barrier can include trapping or be along a harder direction. The search can miss a lower form or path. A second one, with other random starts and twice the effort, moved 3 of 97 barriers by over 0.1 eV. VASP, on the same structures, came within 0.02 eV of 18 r²SCAN barriers of closed-shell defects in hosts with a gap, on average, and 0.11 at worst.", "migration_barrier_eV": {"r2SCAN": 2.81, "HSE06": 2.85}, "r2SCAN_barrier_is_for_travel": "within the (0 0 1) plane", "directions": {"about": "These are r²SCAN's as relaxed, and those by extent count from form A. Directions and planes are in the conventional cell, and stand for their equivalents, which together may span more dimensions than one path does. All but the lowest had a lighter search, and so are upper bounds.", "r2SCAN_barriers_by_extent_of_travel_eV": {"within the (0 0 1) plane": 2.81, "in all three dimensions": 2.85}}, "path": {"about": "Structures and energies here are r²SCAN's as relaxed, before the final single points, and energies count from form A. A letter stands for all of a form's copies by symmetry, and a hop may be taken either way. Up to five of the lowest forms are listed, with those on the path. Other atoms than those named may lie well off their sites.", "forms": {"A": {"r2SCAN_energy_eV": 0.0, "is": "Ru between the sites. Nearest to the guest are 6 O at 2.08 to 2.24 Å and 2 Al at 2.24 Å."}, "B": {"r2SCAN_energy_eV": 1.16, "is": "Ru 0.3 Å from a site of Al, with a displaced Al atom 2.2 Å from it. Nearest to the guest are 6 O at 2.04 to 2.35 Å, 1 Al at 2.18 Å and 1 Al at 2.45 Å."}, "C": {"r2SCAN_energy_eV": 1.8, "is": "Ru on a site of Al, with a displaced Al atom 2.5 Å from it. Nearest to the guest are 6 O at 2.08 to 2.33 Å and 2 Al at 2.53 to 2.59 Å."}, "D": {"r2SCAN_energy_eV": 2.21, "is": "Ru between the sites, with a displaced Al atom 2.4 Å from it. Nearest to the guest are 2 O at 1.95 Å, 2 O at 2.18 to 2.27 Å and 1 Al at 2.42 Å."}, "E": {"r2SCAN_energy_eV": 2.49, "is": "Ru on a site of Al, with a displaced Al atom 2.3 Å from it. Nearest to the guest are 6 O at 2.01 to 2.10 Å and 1 Al at 2.28 Å."}}, "hops": [{"hop": 1, "between": ["A", "D"], "largest_moves": "Al by 1.6 Å and Ru by 1.4 Å", "r2SCAN_energies_along_it_eV": [0.0, 0.57, 2.25, 2.8, 2.42, 2.21]}, {"hop": 2, "between": ["B", "D"], "largest_moves": "Ru by 1.4 Å", "r2SCAN_energies_along_it_eV": [1.16, 1.17, 1.68, 2.81, 2.21], "is_the_highest": true, "its_moments_or_occupations_change_on_the_way": true}], "a_sequence_of_hops_that_repeats": [1, 2, 2, 1], "at_the_highest_saddle": "Nearest to the guest are 3 O at 1.97 to 2.05 Å, 1 Al at 2.32 Å and 2 O at 2.39 to 2.45 Å."}, "r2SCAN_as_relaxed_by_sites_in_the_supercell_eV": {"80": 2.82, "270": 2.81, "80, for the larger cell's form and saddle": 2.72}, "structures": {"about": "The cells are the host's r²SCAN ones. The atoms are those within 4.5 Å of the guest, in Å from it, as r²SCAN relaxed them. The saddle needn't lie beside the lowest form.", "space_group": "R-3c (167)", "conventional_cell_ang": [[4.759, 0.0, 0.0], [-2.379, 4.121, 0.0], [0.0, 0.0, 12.995]], "supercell_ang": [[-7.138, -12.364, 0.0], [-7.138, 12.364, 0.0], [0.0, -8.242, -12.995]], "lowest_form": ["Ru 0.00 0.00 0.00", "O 0.94 -1.48 -1.12", "O -0.94 1.48 1.12", "O 0.81 1.57 -1.10", "O -0.81 -1.57 1.10", "Al -0.07 -0.01 -2.24", "Al 0.07 0.01 2.24", "O 1.87 0.08 1.24", "O -1.87 -0.08 -1.23", "Al 2.44 -1.41 0.27", "Al -2.45 1.41 -0.27", "Al 0.03 2.83 0.24", "Al -0.03 -2.83 -0.24", "Al 2.46 1.40 -0.21", "Al -2.46 -1.40 0.21", "O 3.10 -0.12 -1.07", "O -3.10 0.12 1.07", "O -1.45 2.75 -1.09", "O 1.45 -2.75 1.10", "O 1.67 2.63 1.10", "O -1.67 -2.63 -1.10", "O 1.45 -0.02 -3.29", "O -1.45 0.02 3.29", "O -0.73 1.29 -3.31", "O 0.73 -1.29 3.31", "O -0.78 -1.28 -3.32", "O 0.78 1.27 3.32", "Al 2.39 -1.39 -2.41", "Al -2.40 1.39 2.41", "Al 0.00 2.78 -2.42", "Al 0.00 -2.78 2.42", "Al 2.45 1.39 2.45", "Al -2.45 -1.39 -2.45", "O 3.13 -2.65 -1.07", "O -3.13 2.65 1.08", "O 0.73 4.04 -1.08", "O -0.73 -4.04 1.09", "O 3.90 1.41 1.10", "O -3.90 -1.41 -1.10", "O 3.32 2.77 -1.08", "O 0.73 -4.26 -1.08", "O -0.73 4.26 1.09", "O -3.32 -2.77 1.08", "O 4.07 -1.50 1.09", "O -4.08 1.50 -1.09"], "highest_saddle": ["Ru 0.00 0.00 0.00", "O 1.26 -0.55 -1.41", "O -0.95 -0.63 1.60", "O -1.59 0.73 -1.08", "Al 0.08 0.91 2.13", "O 1.80 0.72 1.40", "O 0.80 2.07 -1.05", "Al 0.10 0.85 -2.35", "Al -2.43 -0.58 -0.14", "Al 2.58 -0.59 -0.15", "Al 0.08 -1.95 -1.80", "O 1.68 -1.78 1.24", "O -1.64 -2.09 -0.92", "O -0.73 2.36 1.39", "Al 0.06 -2.04 2.17", "O -0.64 -0.69 -3.11", "O -3.06 0.69 1.27", "Al 0.08 3.42 -0.09", "O 0.78 -0.53 3.40", "O 0.99 -3.31 -0.91", "O 3.41 0.85 -0.90", "Al -2.40 -0.63 2.65", "Al 2.52 -0.55 2.59", "Al -2.35 2.19 -1.78", "O -0.69 -3.44 1.27", "Al 2.45 2.19 -1.79", "O 1.74 0.97 -3.20", "O -3.08 -1.84 1.26", "O -1.49 0.91 3.42", "Al -2.41 2.22 2.10", "O -0.88 2.19 -3.13", "O 3.24 -2.11 -0.90", "Al 2.53 2.24 2.10", "O 1.50 3.52 1.27", "O -1.59 3.63 -0.89", "O 0.86 2.11 3.39", "Al -2.34 -3.33 0.41", "O 1.55 -2.05 -3.21", "Al 2.44 -3.32 0.40", "O 3.93 -0.57 1.25", "O -4.05 -0.47 -0.92", "O -1.41 -1.97 3.52", "Al -0.01 3.65 2.59", "O -3.10 0.93 -3.12", "O -0.68 -3.21 -3.07"]}, "warnings_in_any_run_including_those_set_aside": {"cutoff_below_recommended": "The cutoff of 420 eV is below the recommended 500 eV.", "changed_orbitals": "An atom's p, d or f electrons moved to other orbitals or atoms between two SCF runs.", "lost_moment": "An atom or the cell lost its initial magnetic moment.", "changed_spin": "The magnetic moment of an atom or the cell changed by 0.2 Bohr magnetons between two SCF runs.", "neb_electronic_states": "The barrier may be based on energies from two different electronic states.", "neb_end_point": "The first end point is at least 1.028 eV higher than another geometry on the same side of the energy maximum, so the barrier from this end point is underestimated."}, "run_times": ["a first look at one charge, with several r²SCAN relaxations side by side, in our DFT code (81 atoms): 341 s on 16 vCPUs (AMD EPYC).", "a stretch of the search, which is many r²SCAN relaxations and elastic bands, in our DFT code, 3 runs (81 to 271 atoms): 1,590 to 6,216 s each on 16 vCPUs (AMD EPYC).", "r²SCAN single point, in our DFT code, 2 runs (81 atoms): 12 to 15 s each on 16 vCPUs (AMD EPYC).", "r²SCAN single point, at the higher cutoff and on the finer mesh, in our DFT code, 3 runs (271 atoms): 84 to 97 s each on 16 vCPUs (AMD EPYC).", "relaxations in r²SCAN and then in HSE06, in our DFT code (81 atoms): 95 s on 16 vCPUs (AMD EPYC).", "elastic bands in r²SCAN and then in HSE06, with their ends' relaxations, in our DFT code, 2 runs (81 atoms): 552 to 610 s each on 16 vCPUs (AMD EPYC).", "HSE06 single point, in our DFT code (81 atoms): 50 s on 16 vCPUs (AMD EPYC)."]}